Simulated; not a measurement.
{"material": "HfW₂ on AlGaN₂(0001)", "family": "contacts to nitride semiconductors", "design": {"semiconductor": "AlGaN2", "face": "(0001)", "contact": "HfW2"}, "name": "HfW₂ on AlGaN₂(0001)", "semiconductor": "AlGaN2", "semiconductor_face": "(0001)", "contact": "HfW2", "contact_structure": "relaxed from COD 1538989", "contact_space_group": "Fd-3m", "spin": "none, so any magnetic order is left out", "terminating_element": null, "segregated_element": null, "method": "Periodic cells of alternating semiconductor and contact, each with two interfaces and its own orientation of the contact, which takes the strain. The learned potential PET-MAD chose each cell's endings and arrangement. Our DFT code then relaxed all but the semiconductor's middle in r²SCAN (PAW, 480 eV). A barrier joins r²SCAN's Fermi level to the bulk's HSE06 band edges through the electrostatic potential in that middle, with spin–orbit coupling in the valence edge. It is the named face's, and the interface energy is the mean of that face's and the opposite one's. The interface energy is against the bulk semiconductor and the strained contact, whose strain energy is the learned potential's, at the chemical potentials given, which are in the middle of any range that is left free, and against the pure element for any added atoms. That with no reservoir has each cell at the potentials that favour it least, of those that the two crystals allow with the difference between the two mixed elements held as given. A relaxation has settled once its forces are under 0.12 eV/Å and the next step promises under 0.03 eV, or once they are under 0.35 eV/Å and two steps have gained under 0.03 eV.", "check_against_measurements": {"summary": "This method failed its comparison with measurements on such contacts. Against published electron barriers of 13 contacts on GaN and AlN, it was 1.16 eV off (root mean square), though studies of n-type and p-type layers differ by more than that among themselves. Within one study, the difference between two contacts was 1.00 eV off, which is worse than the 0.42 eV of predicting none. AlGaN₂, BN, most compounds and interface energies are unchecked. That comparison came before the search was made to favour stoichiometric faces, and a rerun of most of its cases was still worse than predicting none. The calculated gaps of GaN and AlN are 3.15 and 5.61 eV, against a measured 3.43 (Liu et al., MRS Proceedings) and 6.02 (Physical Review B 82, 075208, 2010). So these values are this method's, and aren't known to be a real contact's.", "properties": {}}, "notes": ["across this face the ordered alloy is a stack of pure planes, and each face is tried with only three of its four endings, so which parent compound's layer the contact meets, and a surplus of up to a plane, needn't be a preference", "on this polar face the barrier is rough, as the potential's slope in the semiconductor's middle is followed in a straight line to the face", "every interface is clean and at 0 K; the search lets the outer 3 to 4 Å of each crystal mix, which for a reactive metal can take up most or all of the contact, as that may be only 11 Å thick", "the search is short and can miss the lowest arrangement, and the barriers have no image lowering or band bending", "the k-mesh is shifted to leave out the zone's centre, so states at a band's very edge aren't sampled; a negative barrier means that the Fermi level lies in the band, and its size is rough", "VASP supplied the band edges' small steps from the k-mesh to the true extrema, and the spin–orbit shift", "the two mixed elements' chemical potentials differ as the energies of formation of AlN and GaN do, or as nearly as the contact allows", "in choosing the cells, any more or less N than a stoichiometric face has was priced at whichever end of the semiconductor's range of chemical potentials favours it least", "AlGaN₂ is an ordered crystal, which stands for the alloy with equal parts", "the search could add or remove outer atoms, so the element that meets the contact needn't be the one that usually ends this face"], "caution": "Some of these results are doubtful; see the notes after them.", "electron_barrier_eV": 0.78, "hole_barrier_eV": 3.4, "hse06_band_gap_eV": 4.18, "interface_energy_J_per_m2": -0.45, "interface_energy_with_no_reservoir_J_per_m2": 0.67, "values_are": "means over the cells", "cells_without_a_result": 0, "barrier_standard_error_eV": 0.27, "barrier_standard_error_is": "from the 0.27 eV by which such a contact's cells usually scatter", "chemical_potentials_against_the_elements_eV": {"Al": -2.6, "Ga": -0.65, "N": -0.65, "Hf": -0.25, "W": -0.12}, "cells": [{"contact_face": "(111)", "contact_strains_percent": [1.6, 1.6], "area_angstrom2": 25.7, "formula": "Al12Ga10Hf8N27W13", "electron_barrier_eV": 0.78, "hole_barrier_eV": 3.4, "interface_energy_J_per_m2": -0.45, "rough_electron_barrier_at_the_opposite_face_eV": 3.2, "k_mesh": [6, 6, 1], "largest_force_eV_per_angstrom": 0.093, "relaxation_settled": true, "thickest_mixed_layer_angstrom": 0.3, "contact_atoms": 21, "contact_atoms_over_3.6_angstrom_from_the_semiconductors": 9, "structure_from_the_learned_potential": {"lattice_angstrom": [[0.0, 5.448, 0.0], [-4.718, -2.724, 0.0], [1.565, 2.728, 35.614]], "species": ["W", "W", "W", "Hf", "W", "Hf", "N", "N", "N", "Ga", "N", "N", "N", "Al", "Al", "Al", "N", "N", "N", "Ga", "Ga", "Ga", "N", "N", "N", "Al", "Al", "Al", "N", "N", "N", "Ga", "Ga", "Ga", "N", "N", "N", "Al", "Al", "Al", "N", "N", "N", "Ga", "Ga", "Ga", "N", "N", "Al", "Al", "Al", "N", "N", "N", "N", "Hf", "W", "Hf", "W", "W", "W", "Hf", "W", "Hf", "W", "W", "W", "Hf", "W", "Hf"], "cartesian_positions_angstrom": [[-3.148, -0.933, -13.8], [-0.796, 0.465, -13.796], [-0.764, 3.174, -13.795], [-3.141, 1.809, -12.276], [-1.57, 4.536, -11.414], [-4.719, -0.91, -10.288], [-4.63, 2.484, -10.638], [-1.823, 2.768, -10.631], [-2.984, 0.189, -10.634], [-3.146, 1.812, -9.564], [-3.146, 1.815, -7.749], [0.0, 1.814, -8.106], [-1.574, -0.91, -7.814], [-0.076, 0.005, -7.316], [-3.114, -0.07, -7.316], [-1.529, 2.784, -7.315], [-3.171, -0.007, -5.422], [0.004, 0.026, -5.421], [-1.555, 2.706, -5.421], [-4.719, -0.907, -4.735], [-1.574, 4.54, -4.785], [-3.146, 1.817, -4.775], [-4.718, -0.908, -2.798], [-1.573, 4.54, -2.798], [-3.145, 1.816, -2.798], [-3.145, 0.0, -2.226], [0.0, 0.0, -2.226], [-1.573, 2.724, -2.226], [-3.145, 0.0, -0.334], [0.0, 0.0, -0.334], [-1.573, 2.724, -0.334], [-4.718, -0.908, 0.334], [-1.573, 4.54, 0.334], [-3.145, 1.816, 0.334], [-4.718, -0.908, 2.3], [-1.573, 4.54, 2.3], [-3.145, 1.816, 2.3], [-3.145, 0.0, 2.872], [0.0, 0.0, 2.872], [-1.573, 2.724, 2.872], [-3.138, -0.005, 4.779], [-0.008, -0.002, 4.779], [-1.574, 2.734, 4.779], [-4.719, -0.906, 5.408], [-1.572, 4.541, 5.442], [-3.146, 1.816, 5.401], [-3.146, 1.817, 7.364], [0.0, 1.815, 7.375], [-3.181, 0.031, 7.944], [-1.582, 2.678, 7.943], [-4.676, 2.739, 7.944], [-1.574, -0.909, 7.484], [-1.581, 2.576, 9.848], [-3.272, 0.076, 9.848], [-4.591, 2.791, 9.85], [-1.575, -0.911, 10.568], [-0.0, 1.816, 10.787], [-3.147, 1.815, 11.323], [-3.153, -0.946, 13.107], [-0.76, 3.187, 13.11], [-0.82, 0.472, 13.11], [-3.151, 1.811, 14.713], [-1.579, -0.912, 15.273], [-0.006, 1.811, 15.814], [-0.004, 4.537, 17.452], [-2.363, 3.172, 17.452], [-2.365, 0.448, 17.454], [-0.006, 1.812, 19.093], [-3.153, 1.811, 19.632], [-1.577, -0.914, 20.172]]}, "structure_relaxed_in_r2scan": {"lattice_angstrom": [[0.0, 5.448, 0.0], [-4.718, -2.724, 0.0], [1.563, 2.725, 35.547]], "species": ["W", "W", "W", "Hf", "W", "Hf", "N", "N", "N", "Ga", "N", "N", "N", "Al", "Al", "Al", "N", "N", "N", "Ga", "Ga", "Ga", "N", "N", "N", "Al", "Al", "Al", "N", "N", "N", "Ga", "Ga", "Ga", "N", "N", "N", "Al", "Al", "Al", "N", "N", "N", "Ga", "Ga", "Ga", "N", "N", "Al", "Al", "Al", "N", "N", "N", "N", "Hf", "W", "Hf", "W", "W", "W", "Hf", "W", "Hf", "W", "W", "W", "Hf", "W", "Hf"], "cartesian_positions_angstrom": [[-3.141, -0.928, -13.776], [-0.798, 0.462, -13.774], [-0.769, 3.187, -13.783], [-3.142, 1.824, -12.249], [-1.576, 4.545, -11.375], [-4.718, -0.91, -10.335], [-4.627, 2.478, -10.623], [-1.825, 2.764, -10.63], [-2.986, 0.204, -10.629], [-3.144, 1.816, -9.547], [-3.144, 1.816, -7.739], [0.001, 1.814, -8.121], [-1.573, -0.909, -7.796], [-0.075, 0.014, -7.32], [-3.121, -0.074, -7.32], [-1.52, 2.781, -7.32], [-3.17, -0.007, -5.417], [0.007, 0.025, -5.417], [-1.554, 2.705, -5.417], [-4.718, -0.908, -4.737], [-1.572, 4.54, -4.793], [-3.145, 1.816, -4.78], [-4.718, -0.908, -2.798], [-1.573, 4.54, -2.798], [-3.145, 1.816, -2.798], [-3.145, 0.0, -2.226], [0.0, 0.0, -2.226], [-1.573, 2.724, -2.226], [-3.145, 0.0, -0.334], [0.0, 0.0, -0.334], [-1.573, 2.724, -0.334], [-4.718, -0.908, 0.334], [-1.573, 4.54, 0.334], [-3.145, 1.816, 0.334], [-4.718, -0.908, 2.3], [-1.573, 4.54, 2.3], [-3.145, 1.816, 2.3], [-3.145, 0.0, 2.872], [0.0, 0.0, 2.872], [-1.573, 2.724, 2.872], [-3.138, -0.006, 4.778], [-0.01, -0.004, 4.778], [-1.573, 2.734, 4.778], [-4.719, -0.908, 5.412], [-1.574, 4.54, 5.452], [-3.146, 1.816, 5.405], [-3.147, 1.815, 7.358], [-0.001, 1.815, 7.369], [-3.186, 0.031, 7.96], [-1.582, 2.674, 7.958], [-4.673, 2.741, 7.959], [-1.574, -0.908, 7.488], [-1.592, 2.568, 9.849], [-3.274, 0.09, 9.852], [-4.579, 2.786, 9.85], [-1.576, -0.909, 10.546], [-0.006, 1.816, 10.782], [-3.151, 1.816, 11.302], [-3.15, -0.941, 13.104], [-0.752, 3.188, 13.1], [-0.813, 0.476, 13.101], [-3.143, 1.816, 14.71], [-1.57, -0.909, 15.282], [0.0, 1.812, 15.812], [0.0, 4.537, 17.43], [-2.358, 3.177, 17.435], [-2.361, 0.451, 17.432], [0.001, 1.815, 19.063], [-3.143, 1.813, 19.585], [-1.574, -0.913, 20.132]]}}], "notes_on_the_results": {"notes": ["in cell 1 the two interfaces together hold much more N than the semiconductor's formula gives, as the search could add and remove atoms; a real contact with less N to draw on could have another barrier", "a negative interface energy may mean that the two crystals gain by reacting, or may come from where a free chemical potential was put in its range. The barrier is that of the arrangements found, and another search could give a different one", "the search could add or remove atoms at the chemical potentials given, as if from a reservoir, and the interface energy includes what that gained; had the two crystals been their only source, with pure elements left over or the alloy's proportions shifted, the same cells would give 0.67 J/m², or less if those elements reacted in turn"]}, "run_times": ["structure search with the learned potential PET-MAD (70 atoms): 373 s on 16 vCPUs (AMD EPYC).", "r²SCAN relaxation in our DFT code (70 atoms): 132 s on 16 vCPUs (Intel Xeon).", "r²SCAN single point in our DFT code (70 atoms): 445 s on 16 vCPUs (Intel Xeon)."]}